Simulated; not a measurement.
{"series": "on β-Si₃N₄(0001) with 6.0 NH₂ and 6.0 NH per nm²: a surface N displaces CO from M(CO)₆", "what_changes": "the central atom M", "about": "These values are gathered from the members' own records, and the series may have further members that aren't given here. A pair of members is compared in the methods that have both. The methods disagree on it if two put it in opposite orders, each by more than any stated margin, and it's otherwise too close to tell if one is within that margin. Signs are counted likewise. A percentage is null where the mean size is within the margin. Agreement between methods doesn't show that they're right.", "quantities": [{"quantity": "the barrier from the lowest earlier minimum on the surface to the saddle, in eV", "methods_and_checks": ["Plane-wave PAW DFT on slabs in the DFT code, with no zero-point terms. A learned potential proposed the structures, r²SCAN+rVV10 converged them, and any other method is a single point on those. This sort of step hasn't been checked against measurements. Where 17 of our saddles' energies from the gas were set against experiments, mostly for small molecules on silicon and metals, r²SCAN+rVV10 was off by 0.38 eV on average (70% of their mean size), and too low in 16. On the same structures the error was 0.30 eV (55%) in rev-vdW-DF2, 0.28 eV (51%) in RPBE. RPBE has no dispersion term, so can put a state that dispersion binds, as it does a large adsorbed molecule, far too high. The methods' agreement is therefore also counted without it."], "members": [{"member": "Cr", "r²SCAN+rVV10": 1.58, "HSE06-D3(BJ)": 1.57, "rev-vdW-DF2": 1.57, "RPBE": 1.76, "ωB97M-V": 1.51}, {"member": "Mo", "r²SCAN+rVV10": 1.37, "HSE06-D3(BJ)": 1.37, "rev-vdW-DF2": 1.4, "RPBE": 1.73, "ωB97M-V": 1.36}], "agreement": {"margin": 0.03, "all methods but RPBE": {"on_each_member's_sign": {"agree": 2, "disagree": 0}, "on_each_pair's_order": {"agree": 1, "disagree": 0}}, "all methods": {"on_each_member's_sign": {"agree": 2, "disagree": 0}, "on_each_pair's_order": {"agree": 0, "disagree": 0, "too_close_to_tell": 1}}, "HSE06-D3(BJ) against r²SCAN+rVV10": {"on_each_member's_sign": {"agree": 2, "disagree": 0}, "on_each_pair's_order": {"agree": 1, "disagree": 0}, "mean_difference": -0.005, "mean_absolute_difference_as_percent_of_the_mean_size": 0.3, "mean_absolute_difference_in_changes_between_members_as_percent_of_their_mean_size": 4.8}, "rev-vdW-DF2 against r²SCAN+rVV10": {"on_each_member's_sign": {"agree": 2, "disagree": 0}, "on_each_pair's_order": {"agree": 1, "disagree": 0}, "mean_difference": 0.01, "mean_absolute_difference_as_percent_of_the_mean_size": 1.4, "mean_absolute_difference_in_changes_between_members_as_percent_of_their_mean_size": 19.0}, "ωB97M-V against r²SCAN+rVV10": {"on_each_member's_sign": {"agree": 2, "disagree": 0}, "on_each_pair's_order": {"agree": 1, "disagree": 0}, "mean_difference": -0.04, "mean_absolute_difference_as_percent_of_the_mean_size": 2.7, "mean_absolute_difference_in_changes_between_members_as_percent_of_their_mean_size": 28.6}, "RPBE against r²SCAN+rVV10": {"on_each_member's_sign": {"agree": 2, "disagree": 0}, "on_each_pair's_order": {"agree": 0, "disagree": 0, "too_close_to_tell": 1}, "mean_difference": 0.27, "mean_absolute_difference_as_percent_of_the_mean_size": 18.3, "mean_absolute_difference_in_changes_between_members_as_percent_of_their_mean_size": 85.7}}}, {"quantity": "the largest rise on the whole way from the reactants to the products, any desorption included, in eV", "methods_and_checks": ["Plane-wave PAW DFT on slabs in the DFT code, with no zero-point terms. A learned potential proposed the structures, r²SCAN+rVV10 converged them, and any other method is a single point on those. This sort of step hasn't been checked against measurements. Where 17 of our saddles' energies from the gas were set against experiments, mostly for small molecules on silicon and metals, r²SCAN+rVV10 was off by 0.38 eV on average (70% of their mean size), and too low in 16. On the same structures the error was 0.30 eV (55%) in rev-vdW-DF2, 0.28 eV (51%) in RPBE. RPBE has no dispersion term, so can put a state that dispersion binds, as it does a large adsorbed molecule, far too high. The methods' agreement is therefore also counted without it."], "members": [{"member": "Cr", "r²SCAN+rVV10": 1.58, "HSE06-D3(BJ)": 1.57, "rev-vdW-DF2": 1.57, "RPBE": 2.03, "ωB97M-V": 1.51}, {"member": "Mo", "r²SCAN+rVV10": 1.37, "HSE06-D3(BJ)": 1.37, "rev-vdW-DF2": 1.4, "RPBE": 1.98, "ωB97M-V": 1.36}], "agreement": {"margin": 0.03, "all methods but RPBE": {"on_each_member's_sign": {"agree": 2, "disagree": 0}, "on_each_pair's_order": {"agree": 1, "disagree": 0}}, "all methods": {"on_each_member's_sign": {"agree": 2, "disagree": 0}, "on_each_pair's_order": {"agree": 1, "disagree": 0}}, "HSE06-D3(BJ) against r²SCAN+rVV10": {"on_each_member's_sign": {"agree": 2, "disagree": 0}, "on_each_pair's_order": {"agree": 1, "disagree": 0}, "mean_difference": -0.005, "mean_absolute_difference_as_percent_of_the_mean_size": 0.3, "mean_absolute_difference_in_changes_between_members_as_percent_of_their_mean_size": 4.8}, "rev-vdW-DF2 against r²SCAN+rVV10": {"on_each_member's_sign": {"agree": 2, "disagree": 0}, "on_each_pair's_order": {"agree": 1, "disagree": 0}, "mean_difference": 0.01, "mean_absolute_difference_as_percent_of_the_mean_size": 1.4, "mean_absolute_difference_in_changes_between_members_as_percent_of_their_mean_size": 19.0}, "ωB97M-V against r²SCAN+rVV10": {"on_each_member's_sign": {"agree": 2, "disagree": 0}, "on_each_pair's_order": {"agree": 1, "disagree": 0}, "mean_difference": -0.04, "mean_absolute_difference_as_percent_of_the_mean_size": 2.7, "mean_absolute_difference_in_changes_between_members_as_percent_of_their_mean_size": 28.6}, "RPBE against r²SCAN+rVV10": {"on_each_member's_sign": {"agree": 2, "disagree": 0}, "on_each_pair's_order": {"agree": 1, "disagree": 0}, "mean_difference": 0.53, "mean_absolute_difference_as_percent_of_the_mean_size": 35.9, "mean_absolute_difference_in_changes_between_members_as_percent_of_their_mean_size": 76.2}}}, {"quantity": "the saddle's energy from the gas, in eV", "methods_and_checks": ["Plane-wave PAW DFT on slabs in the DFT code, with no zero-point terms. A learned potential proposed the structures, r²SCAN+rVV10 converged them, and any other method is a single point on those. This sort of step hasn't been checked against measurements. Where 17 of our saddles' energies from the gas were set against experiments, mostly for small molecules on silicon and metals, r²SCAN+rVV10 was off by 0.38 eV on average (70% of their mean size), and too low in 16. On the same structures the error was 0.30 eV (55%) in rev-vdW-DF2, 0.28 eV (51%) in RPBE. RPBE has no dispersion term, so can put a state that dispersion binds, as it does a large adsorbed molecule, far too high. The methods' agreement is therefore also counted without it."], "members": [{"member": "Cr", "r²SCAN+rVV10": 1.15, "HSE06-D3(BJ)": 1.09, "rev-vdW-DF2": 1.24, "RPBE": 2.03, "ωB97M-V": 1.05}, {"member": "Mo", "r²SCAN+rVV10": 0.94, "HSE06-D3(BJ)": 0.88, "rev-vdW-DF2": 1.08, "RPBE": 1.98, "ωB97M-V": 0.91}], "agreement": {"margin": 0.03, "all methods but RPBE": {"on_each_member's_sign": {"agree": 2, "disagree": 0}, "on_each_pair's_order": {"agree": 1, "disagree": 0}}, "all methods": {"on_each_member's_sign": {"agree": 2, "disagree": 0}, "on_each_pair's_order": {"agree": 1, "disagree": 0}}, "HSE06-D3(BJ) against r²SCAN+rVV10": {"on_each_member's_sign": {"agree": 2, "disagree": 0}, "on_each_pair's_order": {"agree": 1, "disagree": 0}, "mean_difference": -0.06, "mean_absolute_difference_as_percent_of_the_mean_size": 5.7, "mean_absolute_difference_in_changes_between_members_as_percent_of_their_mean_size": 0.0}, "rev-vdW-DF2 against r²SCAN+rVV10": {"on_each_member's_sign": {"agree": 2, "disagree": 0}, "on_each_pair's_order": {"agree": 1, "disagree": 0}, "mean_difference": 0.115, "mean_absolute_difference_as_percent_of_the_mean_size": 11.0, "mean_absolute_difference_in_changes_between_members_as_percent_of_their_mean_size": 23.8}, "ωB97M-V against r²SCAN+rVV10": {"on_each_member's_sign": {"agree": 2, "disagree": 0}, "on_each_pair's_order": {"agree": 1, "disagree": 0}, "mean_difference": -0.065, "mean_absolute_difference_as_percent_of_the_mean_size": 6.2, "mean_absolute_difference_in_changes_between_members_as_percent_of_their_mean_size": 33.3}, "RPBE against r²SCAN+rVV10": {"on_each_member's_sign": {"agree": 2, "disagree": 0}, "on_each_pair's_order": {"agree": 1, "disagree": 0}, "mean_difference": 0.96, "mean_absolute_difference_as_percent_of_the_mean_size": 91.9, "mean_absolute_difference_in_changes_between_members_as_percent_of_their_mean_size": 76.2}}}, {"quantity": "the adsorption energy, in eV", "methods_and_checks": ["Plane-wave PAW DFT on slabs in the DFT code, with no zero-point terms. A learned potential proposed the structures, r²SCAN+rVV10 converged them, and any other method is a single point on those. This sort of step hasn't been checked against measurements. Where 17 of our saddles' energies from the gas were set against experiments, mostly for small molecules on silicon and metals, r²SCAN+rVV10 was off by 0.38 eV on average (70% of their mean size), and too low in 16. On the same structures the error was 0.30 eV (55%) in rev-vdW-DF2, 0.28 eV (51%) in RPBE. RPBE has no dispersion term, so can put a state that dispersion binds, as it does a large adsorbed molecule, far too high. The methods' agreement is therefore also counted without it."], "members": [{"member": "Cr", "r²SCAN+rVV10": -0.43, "HSE06-D3(BJ)": -0.48, "rev-vdW-DF2": -0.33, "RPBE": 0.27, "ωB97M-V": -0.45}, {"member": "Mo", "r²SCAN+rVV10": -0.42, "HSE06-D3(BJ)": -0.48, "rev-vdW-DF2": -0.33, "RPBE": 0.25, "ωB97M-V": -0.44}], "agreement": {"margin": 0.03, "all methods but RPBE": {"on_each_member's_sign": {"agree": 2, "disagree": 0}, "on_each_pair's_order": {"agree": 0, "disagree": 0, "too_close_to_tell": 1}}, "all methods": {"on_each_member's_sign": {"agree": 0, "disagree": 2}, "on_each_pair's_order": {"agree": 0, "disagree": 0, "too_close_to_tell": 1}}, "HSE06-D3(BJ) against r²SCAN+rVV10": {"on_each_member's_sign": {"agree": 2, "disagree": 0}, "on_each_pair's_order": {"agree": 0, "disagree": 0, "too_close_to_tell": 1}, "mean_difference": -0.055, "mean_absolute_difference_as_percent_of_the_mean_size": 12.9, "mean_absolute_difference_in_changes_between_members_as_percent_of_their_mean_size": null}, "rev-vdW-DF2 against r²SCAN+rVV10": {"on_each_member's_sign": {"agree": 2, "disagree": 0}, "on_each_pair's_order": {"agree": 0, "disagree": 0, "too_close_to_tell": 1}, "mean_difference": 0.095, "mean_absolute_difference_as_percent_of_the_mean_size": 22.4, "mean_absolute_difference_in_changes_between_members_as_percent_of_their_mean_size": null}, "ωB97M-V against r²SCAN+rVV10": {"on_each_member's_sign": {"agree": 2, "disagree": 0}, "on_each_pair's_order": {"agree": 0, "disagree": 0, "too_close_to_tell": 1}, "mean_difference": -0.02, "mean_absolute_difference_as_percent_of_the_mean_size": 4.7, "mean_absolute_difference_in_changes_between_members_as_percent_of_their_mean_size": null}, "RPBE against r²SCAN+rVV10": {"on_each_member's_sign": {"agree": 0, "disagree": 2}, "on_each_pair's_order": {"agree": 0, "disagree": 0, "too_close_to_tell": 1}, "mean_difference": 0.685, "mean_absolute_difference_as_percent_of_the_mean_size": 161.2, "mean_absolute_difference_in_changes_between_members_as_percent_of_their_mean_size": null}}}, {"quantity": "the reaction energy, in eV", "methods_and_checks": ["Plane-wave PAW DFT on slabs in the DFT code, with no zero-point terms. A learned potential proposed the structures, r²SCAN+rVV10 converged them, and any other method is a single point on those. This sort of step hasn't been checked against measurements. Where 17 of our saddles' energies from the gas were set against experiments, mostly for small molecules on silicon and metals, r²SCAN+rVV10 was off by 0.38 eV on average (70% of their mean size), and too low in 16. On the same structures the error was 0.30 eV (55%) in rev-vdW-DF2, 0.28 eV (51%) in RPBE. RPBE has no dispersion term, so can put a state that dispersion binds, as it does a large adsorbed molecule, far too high. The methods' agreement is therefore also counted without it."], "members": [{"member": "Cr", "r²SCAN+rVV10": 0.31, "HSE06-D3(BJ)": 0.19, "rev-vdW-DF2": 0.4, "RPBE": 1.16, "ωB97M-V": 0.21}, {"member": "Mo", "r²SCAN+rVV10": 0.08, "HSE06-D3(BJ)": -0.08, "rev-vdW-DF2": 0.19, "RPBE": 0.96, "ωB97M-V": 0.0}], "agreement": {"margin": 0.03, "all methods but RPBE": {"on_each_member's_sign": {"agree": 1, "disagree": 1}, "on_each_pair's_order": {"agree": 1, "disagree": 0}}, "all methods": {"on_each_member's_sign": {"agree": 1, "disagree": 1}, "on_each_pair's_order": {"agree": 1, "disagree": 0}}, "HSE06-D3(BJ) against r²SCAN+rVV10": {"on_each_member's_sign": {"agree": 1, "disagree": 1}, "on_each_pair's_order": {"agree": 1, "disagree": 0}, "mean_difference": -0.14, "mean_absolute_difference_as_percent_of_the_mean_size": 71.8, "mean_absolute_difference_in_changes_between_members_as_percent_of_their_mean_size": 17.4}, "rev-vdW-DF2 against r²SCAN+rVV10": {"on_each_member's_sign": {"agree": 2, "disagree": 0}, "on_each_pair's_order": {"agree": 1, "disagree": 0}, "mean_difference": 0.1, "mean_absolute_difference_as_percent_of_the_mean_size": 51.3, "mean_absolute_difference_in_changes_between_members_as_percent_of_their_mean_size": 8.7}, "ωB97M-V against r²SCAN+rVV10": {"on_each_member's_sign": {"agree": 1, "disagree": 0, "too_close_to_tell": 1}, "on_each_pair's_order": {"agree": 1, "disagree": 0}, "mean_difference": -0.09, "mean_absolute_difference_as_percent_of_the_mean_size": 46.2, "mean_absolute_difference_in_changes_between_members_as_percent_of_their_mean_size": 8.7}, "RPBE against r²SCAN+rVV10": {"on_each_member's_sign": {"agree": 2, "disagree": 0}, "on_each_pair's_order": {"agree": 1, "disagree": 0}, "mean_difference": 0.865, "mean_absolute_difference_as_percent_of_the_mean_size": 443.6, "mean_absolute_difference_in_changes_between_members_as_percent_of_their_mean_size": 13.0}}}]}